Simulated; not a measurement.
{"formula": "P2Se5", "space_group": "P2_1/c", "property": "the gap and the moments in a hybrid functional", "method": {"name": "a hybrid functional, starting from the crystal as relaxed in r²SCAN+rVV10", "program": "dft", "settings": {"hybrid": "PBE0"}, "run_in": "PBE0", "as_run": ["The DFT code calculated the crystal as relaxed in r²SCAN+rVV10, with no atom moved, in PBE0, which has 25% exact exchange at every range, with the rest of exchange and correlation from PBE."], "in_general": "Bands and any moments are made self-consistent in the hybrid from the ground state's magnetic order, with atoms held and without spin–orbit coupling. The less a crystal screens, the more exact exchange it needs. In our tests against 125 nonmagnetic solids' measured gaps, HSE06 was mostly nearer where PBE0 gave under 5 eV, which averaged 0.5 too wide. PBE0 was nearer above. Beyond 6.5 eV both fell short. The DFT code gives the levels and the moments, and our own scripts find the band edges among them."}, "notes": ["The DFT code calculated the crystal as relaxed in r²SCAN+rVV10, with no atom moved, in PBE0, which has 25% exact exchange at every range, with the rest of exchange and correlation from PBE."], "values": {"band_gap_by_PBE0_in_eV": 2.68}, "structure": {"cell": {"a": 6.954, "b": 20.427, "c": 5.768, "beta": 113.88}, "sites": [["P", "4e", 0.2228, 0.0475, 0.2989], ["P", "4e", 0.2289, 0.1661, 0.7131], ["Se", "4e", 0.0563, 0.692, 0.1417], ["Se", "4e", 0.0667, 0.6058, 0.432], ["Se", "4e", 0.2303, 0.055, 0.693], ["Se", "4e", 0.4906, 0.6916, 0.872], ["Se", "4e", 0.4885, 0.6053, 0.157]], "relaxed_in": "r²SCAN+rVV10", "starting_structure": "a measured one from the Crystallography Open Database"}, "notes_on_the_results": {"notes": ["Band gap (PBE0): 2.68 eV, direct, at a point near k = (0, 0, 0.45). r²SCAN+rVV10's own gap is 1.34 eV, and its least direct gap is 1.35 eV. Here k is in the reciprocal axes of the conventional cell."]}, "run_times": {"this_calculation": ["PBE0 single point with band energies (28 atoms, 12 k-points, bands at 11 k-points): 2.5 min on 32 vCPUs (AMD EPYC)."]}}